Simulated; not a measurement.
{"film": "amorphous In–Zn oxide (In:Zn = 2:1)", "defect": "one added H", "method": "Plane-wave PAW DFT in VASP 6.6.1, with the potentials In_d, Ga_d_GW, Zn, O and H, at 450 eV, in a periodic amorphous cell of about 72 metal atoms, made self-consistent at the one k-point (¼, ¼, ¼). Each run begins with a rough one in PBEsol, which in a charged cell gives a BRMIX warning, as it starts from neutral atoms. Every run is a single point at a structure that r²SCAN relaxed in our DFT code, in a cell that a learned potential had quenched. A defect's structure is a minimum from a search about one site. It needn't be the lowest there, nor its charge the stable one. The cell has one defect for about 100 O, and a uniform background cancels any charge. Its O are matched to the perfect film's by the least movement, which also names any vacant site, and a distance from the defect is from the nearest of that site and its H. r²SCAN and LAK are meta-GGAs, and HSE06 is a screened hybrid. A quadrupole coupling, as NMR sees it, is C_Q = eQV_zz/h, where V_zz is the largest principal value in size of the electric field gradient at the nucleus, with the atoms at rest and no spin. η is that tensor's asymmetry, from 0 to 1, and near 1 the sign of C_Q means little. Q is 2.85783 for ²H, −25.58 for ¹⁷O, 772 for ¹¹⁵In, 107 for ⁷¹Ga and 122 for ⁶⁷Zn, in mb (Pyykkö, Mol. Phys. 116, 1328, 2018), the last good to 8%. The cores are frozen, so their polarisation is left out. The atoms described are any H, any hydroxyl's O, the nearest metal to any H on metal and, where electrons are trapped, the nearby metal or pair of metals whose spheres gain most s electrons in r²SCAN. Beside an H, those must also match the metals that hold the electrons in our DFT code. If that leaves no O or no metal, the most changed one is added, which is that within 4 Å whose 1s level the defect moves most, up or down. In, Ga and Zn count as bonded to O within 2.65, 2.35 and 2.5 Å, and to H within 2.45, 2.2 and 2.25, and H to O within 1.3.", "film's_making": "The film is modelled by 8 cubic, periodic and stoichiometric cells of 168 atoms, with no surface and no hydrogen of their own. A learned potential cooled each from a melt, at 30 K/ps from 1,900 to 700 K, at no pressure. Most compositions were cooled more slowly, but those like this one then tend to crystallise. r²SCAN relaxed the cells to zero pressure, though a cube keeps a shear stress of about 1 GPa, and aged them: it put a vacancy (neutral, and +2) or a proton at each O, or a hydride beside each metal atom, relaxed, undid that and relaxed again, and kept any form that was over 0.04 eV lower with no O–O or metal–metal bond. A wider search can still find lower ones. A sputtered or ALD film isn't made so, and its structure may differ.", "known_errors": "Against PySCF's r²SCAN with all electrons in 11 small molecules, the gradients at In, Ga and Zn were on average 10 to 12% too small with the usual potentials, and 2 to 4% with semicore ones, which free the next s and p shells. With either they were about 4% too small at O, and 3% too large at H. In four cells of amorphous InGaZnO₄, semicore potentials raised In's by 10%, Ga's by 9% and Zn's by 4%. No value here is corrected for that. In five defects' cells with the usual potentials, a cutoff of 600 eV or four k-points moved an element's in r²SCAN by under 1% on average. No larger cell was tried, and no second code has repeated a film.", "lab_check": "Against seven measured couplings of Zn, Ga and O in crystalline oxides and hydroxides, r²SCAN's median miss was 20%, which misses our bar of 15%, LAK's 20% and HSE06's 18%. r²SCAN's were 20 to 26% too small at three Ga, 43% at the one Zn, and up to 17% too large at three O. With semicore potentials, which we tried afterwards, its median miss was 18%. We found none at In or H, or in a film.", "series": "Quadrupole couplings: added H atoms in amorphous In–Zn oxide (In:Zn = 2:1)", "cell": {"name": "cell 3, site 109", "atoms_with_no_defect": "In48 Zn24 O96", "side_Å": 13.03, "film's_density_g/cm³": 6.48}, "charge": "−1", "hydrogen_is": "a hydroxyl", "atoms_within_4_Å_of_the_defect_or_described_below,_by_their_numbers_in_this_cell,_xyz_in_Å": "H 168: 0.00 0.00 0.00; O 132: -0.36 -0.76 0.51; O 160: 0.75 1.59 -0.26; Zn 65: -1.22 1.89 -0.75; In 38: 1.59 -1.15 1.72; In 24: -1.44 0.26 2.27; Zn 70: -0.42 -0.33 -2.71; O 84: 1.46 -0.76 -2.25; O 109: 0.58 0.54 2.70; In 2: 2.57 0.82 -1.00; In 43: -2.06 -2.09 -0.17; O 102: -2.05 1.91 1.00; O 148: -1.69 1.13 -2.45; O 141: 2.99 0.42 1.16; In 25: 1.73 2.15 1.70; O 162: 2.27 -2.44 0.20; O 164: -1.87 -1.66 -2.33; O 153: -3.46 -0.48 -0.17; O 163: -2.29 -1.70 2.12; O 146: -0.92 -3.73 0.39; O 79: 0.69 -2.96 2.57; In 8: -3.02 1.38 4.33", "about_this_form": ["In r²SCAN this form's highest filled level lies over the conduction edge or within 0.3 eV of it, so in a larger cell the band may take its electrons.", "Its H is bonded as at charge +1, and metals nearby trap the two further electrons. Except in Ga-rich films with no In, such forms nearly always lie over their site's form at +1 in HSE06, even with the Fermi level at the conduction edge.", "The film doesn't go back once this defect is undone, so its changes include a lasting rearrangement."], "nuclei": [{"nucleus": "²H of atom 168", "is": "a hydroxyl's H", "neighbours_(and_how_many_O_each_metal_has)": "nearest O at 0.983 and 1.78 Å; its O has In at 2.27 Å (6 O), In at 2.31 Å (4 O), In at 2.32 Å (6 O)", "C_Q_MHz": {"r²SCAN": 0.237, "LAK": 0.236, "HSE06": 0.239}, "η": {"r²SCAN": 0.06, "LAK": 0.06, "HSE06": 0.06}}, {"nucleus": "¹⁷O of atom 132", "is": "a hydroxyl's O", "neighbours_(and_how_many_O_each_metal_has)": "In at 2.27 Å (6 O), In at 2.31 Å (4 O), In at 2.32 Å (6 O); H at 0.983 Å", "from_the_defect_Å": 0.98, "in_the_perfect_film": "In at 2.13 Å (5 O), In at 2.16 Å (6 O), In at 2.18 Å (6 O)", "moved_from_there_Å": 0.27, "in_the_perfect_film_in_r²SCAN": {"C_Q_MHz": 3.36, "η": 0.79}, "C_Q_MHz": {"r²SCAN": -4.96, "LAK": -5.27, "HSE06": -4.99}, "η": {"r²SCAN": 0.53, "LAK": 0.47, "HSE06": 0.56}}, {"nucleus": "¹¹⁵In of atom 24", "is": "a metal with a share of the trapped electrons", "neighbours": "O at 2.09, 2.14, 2.17 and 2.31 Å; nearest metal In at 2.83 Å", "from_the_defect_Å": 2.7, "in_the_perfect_film": "O at 2.09, 2.10, 2.11, 2.13 and 2.24 Å; nearest metal In at 3.12 Å", "moved_from_there_Å": 0.56, "s_electrons_gained_in_r²SCAN": 0.11, "in_the_perfect_film_in_r²SCAN": {"C_Q_MHz": 199, "η": 0.55}, "C_Q_MHz": {"r²SCAN": -118, "LAK": -128, "HSE06": -131}, "η": {"r²SCAN": 0.87, "LAK": 0.79, "HSE06": 0.81}}, {"nucleus": "¹¹⁵In of atom 8", "is": "a metal with a share of the trapped electrons", "neighbours": "O at 2.17, 2.22, 2.22, 2.25 and 2.64 Å; nearest metal In at 2.83 Å", "from_the_defect_Å": 5.46, "in_the_perfect_film": "O at 2.08, 2.10, 2.13, 2.25 and 2.28 Å; nearest metal In at 3.09 Å", "moved_from_there_Å": 0.46, "s_electrons_gained_in_r²SCAN": 0.09, "in_the_perfect_film_in_r²SCAN": {"C_Q_MHz": 312, "η": 0.33}, "C_Q_MHz": {"r²SCAN": 198, "LAK": 204, "HSE06": 211}, "η": {"r²SCAN": 0.77, "LAK": 0.89, "HSE06": 0.84}}], "other_atoms_within_4_Å": {"columns": "the atom (and its neighbours), its distance from the defect in Å, C_Q in MHz in the perfect film in r²SCAN, the same here in r²SCAN, LAK and HSE06, and η here in r²SCAN", "rows": ["O 160 (In3Zn) 1.78 2.16 1.71 1.57 1.80 0.84", "Zn 65 (4 O) 2.37 -13.8 18.6 18.7 19.2 0.71", "In 38 (6 O) 2.61 -90 -154 -154 -164 0.86", "Zn 70 (4 O) 2.77 21.4 22.7 23.1 23.1 0.83", "O 84 (In2Zn2) 2.79 3.85 3.62 3.42 3.77 0.68", "O 109 (In4) 2.81 -1.69 -0.87 -0.65 -0.81 0.23", "In 2 (6 O) 2.88 300 290 287 305 0.46", "In 43 (6 O) 2.94 -204 -255 -254 -268 0.04", "O 102 (In2Zn2) 2.98 1.45 1.58 1.48 1.58 0.26", "O 148 (InZn2) 3.18 -1.99 1.78 1.72 1.77 0.81", "O 141 (In4) 3.23 2.27 -2.64 -2.54 -2.76 0.87", "In 25 (6 O, was 5 O) 3.24 325 285 281 298 0.46", "O 162 (In2Zn, was In3Zn) 3.34 3.04 3.35 3.00 3.61 0.38", "O 164 (In2Zn2) 3.42 -0.76 -1.49 -1.40 -1.58 0.47", "O 153 (In4) 3.49 -1.71 -2.57 -2.39 -2.68 0.47", "O 163 (In4) 3.55 -2.60 -2.26 -2.05 2.41 1.00", "O 146 (In4) 3.86 -2.46 -2.94 -2.64 -3.11 0.18", "O 79 (In4) 3.98 -2.69 2.07 1.80 2.34 0.76"]}, "run_times": ["r²SCAN ground state, with core levels and field gradients, in VASP, 2 runs (168 to 169 atoms): 769 to 779 s each on 16 vCPUs (AMD EPYC, Intel Xeon).", "LAK ground state, with core levels and field gradients, in VASP (169 atoms): 806 s on 16 vCPUs (AMD EPYC).", "HSE06 ground state, with core levels and field gradients, in VASP (169 atoms): 2,420 s on 16 vCPUs (AMD EPYC)."]}